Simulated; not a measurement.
{"formula": "KSnO(PO4)", "space_group": "Pna2_1", "property": "point defect", "of": {"defect": "Ba on K's site", "site": ["K", "4a", 0.1271, 0.7757, 0.2575]}, "method": {"name": "HSE06 supercell at one k-point, with the atoms held where r²SCAN left them after a search in PBEsol, and corrected for its size", "program": "VASP 6.6.1, with our DFT code for the band gap and the permittivities, and pydefect 0.10.1 for the correction"}, "notes": ["Charges from +1 to −1 were calculated, in a supercell of 128 atoms whose images lie 12.6 Å apart. There, at one mean-value k-point, away from Γ, VASP relaxed twelve defect structures with PBEsol, and then, with r²SCAN, the best at each charge that the defect held. A relaxation stops, often at its first step in the second functional, once it is predicted to gain under 4 meV more in the first or 8 meV in the second, and that gain is counted. One that runs out of steps may have up to 50 meV left. The size correction (after Kumagai and Oba) uses a static permittivity of 6.8 to 8.5 by axis. Of two sites it is on the one that is lowest at a charge of +1, by 0.02 eV in PBEsol. Its other charges were started only there, and on another site its levels may differ.", "VASP then ran HSE06 on three of the defect's structures and on the perfect cell, with the atoms held. Those are the states that were stable in r²SCAN or might become so, and the hybrid hasn't tested any other charge. The valence-band top is the perfect cell's highest level, moved by r²SCAN's step from its k-point to the true top, and the gap of 5.2 eV is HSE06's by our DFT code. These values leave out spin–orbit coupling, which hardly changes the ground state's gap.", "This Ba has its usual valence at a charge of +1, so at −1 the last electrons may be trapped on the host's atoms beside it. Only the nearest neighbours are listed, so longer bonds may be left out.", "The remaining notes are on the crystal's structure and ground state.", "The gap in r²SCAN is typically 20 to 30% too narrow, by our tests."], "caution": "Some of these results are doubtful; see the notes after them.", "structure": {"cell": {"a": 13.192, "b": 6.553, "c": 10.789}, "sites": [["K", "4a", 0.1099, 0.1955, 0], ["K", "4a", 0.1271, 0.7757, 0.2575], ["Sn", "4a", 0.1271, 0.4978, 0.5536], ["Sn", "4a", 0.2482, 0.7548, 0.8029], ["P", "4a", 0.0009, 0.6575, 0.8035], ["P", "4a", 0.1762, 0.0012, 0.5508], ["O", "4a", 0.0133, 0.4884, 0.4151], ["O", "4a", 0.0135, 0.5212, 0.6868], ["O", "4a", 0.0923, 0.206, 0.2823], ["O", "4a", 0.0924, 0.7971, 0.8254], ["O", "4a", 0.1059, 0.8164, 0.529], ["O", "4a", 0.1073, 0.1859, 0.5739], ["O", "4a", 0.2282, 0.4847, 0.4168], ["O", "4a", 0.2357, 0.5352, 0.6781], ["O", "4a", 0.245, 0.0276, 0.4364], ["O", "4a", 0.2495, 0.9685, 0.6598]], "relaxed_in": "r²SCAN", "starting_structure": "a calculated one from the Materials Project"}, "values": {"host_band_gap_eV": 5.18, "stable_charges": null, "transition_levels": [{"charges": "+1/-1", "above_valence_band_eV": null, "below_conduction_band_eV": null}]}, "ground_state": {"method": "r²SCAN", "program": "our DFT code", "energy_above_hull_meV_per_atom": 0, "magnetic_order": "none"}, "notes_on_the_results": {"notes": ["As the Fermi level rises through the gap, the defect's charge seems to go from +1 to −1. (+1/−1) isn't settled: at a charge of 0, the study in r²SCAN, with self-interaction taken out, traps its electron, and the hybrid binds it less than that study does, and by under 0.6 eV if at all, on a structure from that study. Whatever that state's energy, the charges +1 and −1 cross 4.70 eV above the valence-band top and 0.48 eV below the conduction-band bottom, so the donor level is at least that deep. The charge of −1 may not be stable at all, since the state at a charge of 0 may lie lower.", "Counting from the valence-band top, the study from r²SCAN's energies, in the same gap, has (+1/0) at 4.19 eV. That study's energy at a charge of 0 isn't plain r²SCAN's, whose self-interaction tends to spread a carrier. The trapped electron's energy is taken from its orbital, as calculated in the same structure without that carrier. Not all of that study's levels are settled.", "At a charge of +1, it has 8 O at 2.61 to 2.97 Å, where K had 8 O at 2.63 to 2.98 Å. At a charge of −1, it has 8 O at 2.62 to 3.09 Å, where K had 8 O at 2.63 to 2.98 Å, and one K atom has moved 1.0 Å away from the defect's site.", "With self-interaction taken out, the study in r²SCAN traps an electron 1.00 eV from the conduction-band bottom, at a charge of 0. Methods can differ by half an eV or more on such a carrier, even on one structure.", "At a charge of −1 the extra electrons spread widely from each of the search's usual starting structures that settled in PBEsol, whose conduction band lies too low. So four distorted starting structures were relaxed again at a k-point where that band lies 0.58 eV higher. The lowest structure that kept those electrons localised was relaxed in r²SCAN at the usual k-point, and kept them there too.", "These further numbers aren't settled. A state at a charge of 0 isn't counted, since a carrier is bound less than in r²SCAN with its self-interaction taken out. If it is counted, then by HSE06's own states, at +1, 0 and −1, the metastable (+1/0) lies 0.21 eV below the conduction-band bottom.", "No starting structure put a second electron into the first one's distortion, so a state with two may lie lower than any here, which would deepen its level or add one.", "HSE06 often makes so wide a gap too narrow, by a few tenths of an eV or, in the widest, by over 2 eV, so levels may lie further from one edge or both than is given, and one just inside the true gap may be missed."], "on_the_method": {"known_error": "Twenty donors' levels were 0.13 eV from measured ones on average, but the eight deeper than 0.1 eV were 0.3 off and the worst 1.2."}}, "run_times": {"this_property": ["Our DFT code, r²SCAN single point (64 atoms, 12 k-points): 13 s on 16 vCPUs (Intel Xeon).", "Our DFT code, HSE06 single point (64 atoms, 8 k-points): 2.7 min on 32 vCPUs (Intel Xeon).", "Our DFT code, r²SCAN single point with band energies (64 atoms, 45 k-points, bands at 4 k-points): 51 s on 16 vCPUs (Intel Xeon).", "Our DFT code, r²SCAN DFPT Γ-point phonons, permittivity and Born charges with their ground state (64 atoms, 12 k-points, further k-points of its own for the field's response): 6.8 min on 16 vCPUs (AMD EPYC).", "pydefect, finite-size charge corrections, 22 runs: 2 to 6 s each on 4 vCPUs, summing to 67 s.", "Its runs, timed or not, include those on the perfect crystal, and the semilocal search for the defect's structures."]}}